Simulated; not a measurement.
{"formula": "CsAg2TiCl8", "space_group": "P-1", "property": "altermagnetism and spin splitting", "method": {"name": "r²SCAN+rVV10", "program": "dft", "known_error": "Its classing of a given order agreed with a second analysis for all 137 antiferromagnets in our tests, so it is as sure as the calculated order and structure."}, "notes": ["These values belong to the calculated collinear order, which may well not be the real one, and another order would have others.", "In the calculated order, spins are parallel out to 6.28 Å, and opposed in all of the Ag–Ag pairs at 6.69 Å and in half at 6.75 Å. The real crystal's pattern can be another.", "The remaining notes are on the crystal's structure and ground state.", "r²SCAN+rVV10 can choose the wrong magnetic order, or give one to a crystal that really has none."], "caution": "The crystal's structure or ground state is in some doubt; see the notes after the results.", "values": {"is_altermagnet": false, "largest_spin_moment_within_a_sphere_μB": 0.18}, "structure": {"cell": {"a": 6.276, "b": 6.685, "c": 8.035, "alpha": 74.76, "beta": 84.64, "gamma": 90.33}, "sites": [["Cs", "1a", 0, 0, 0], ["Ag", "2i", 0.4412, 0.4917, 0.2107], ["Ti", "1g", 0, 0.5, 0.5], ["Cl", "2i", 0.0987, 0.5192, 0.7715], ["Cl", "2i", 0.274, 0.7479, 0.365], ["Cl", "2i", 0.2343, 0.2303, 0.4991], ["Cl", "2i", 0.4911, 0.2133, 0.0657]], "relaxed_in": "r²SCAN+rVV10", "starting_structure": "a calculated one from the Alexandria database"}, "ground_state": {"method": "r²SCAN+rVV10", "program": "dft", "energy_above_hull_meV_per_atom": 64, "magnetic_order": "antiferromagnetic"}, "notes_on_the_results": {"notes": ["It isn't an altermagnet, since a translation takes one spin's atoms to the other's, which makes the two spins' bands the same at every k-point. None of the orders that were searched is one.", "The remaining notes are on the crystal's structure and ground state.", "In r²SCAN+rVV10, a gap as narrow as this crystal's is often half the real one, or less."]}}